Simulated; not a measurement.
{"material": "amorphous SiO₂/largely crystalline HfO₂ with an oxide layer of 50% La and 50% Mo", "family": "dipole layers between amorphous silica and largely crystalline hafnia", "design": {"dopant": "La", "codopant": "Mo", "share": 50}, "added_cations_1e14_per_cm2": {"La": 3.63, "Mo": 3.63}, "method": "Learned potentials made this structure. NEP89 quenched the two films, and PET-MAD relaxed them, and then, with every mass set to 25 u, melted the middle of the stack at 5000 K, held it at 3200 K for 4.5 ps, cooled it to 1400 K in 9 ps and then to 100 K, and relaxed it. r²SCAN at 500 eV (PAW, Γ point, dipole correction) then relaxed it for up to 12 steps, towards 0.12 eV/Å. Atoms tagged 0 stayed where the potentials put them, and those tagged 2 moved as one body. The undoped stacks' and crystalline oxides' values were calculated beforehand in the DFT code, with the same PAW files. A threshold shift is the vacuum step of a blank, which is the same stack with a layer of HfO₂, less this stack's.", "check_against_measurements": "This method missed its check: for six elements, differences between mean shifts were 0.32 V off, where 0.25 was allowed and predicting no change gives 0.44. That supports a large change's direction, and not its size. The other quantities are unchecked. No measured shift was compared for Mo.", "limits": "There is no silicon channel, gate metal or fixed charge, and the layer was put at the interface by hand. The potentials have no explicit long-range electrostatics. PET-MAD's energies favour large dipoles more than r²SCAN's do, so it probably exaggerates differences between layers. The slab's free faces can set its gap. The melt's height is fixed by an assumed volume for each oxide, which the added thickness mostly repeats.", "note": "This is one small glass. Its step scatters from glass to glass by 0.6 to 1.2 V, depending on the layer, so only the mean of many is a prediction. A state's shares are as the DFT code divides it among the atoms, and another division would give other shares.", "zero_of_the_shifts": "The blank only adds HfO₂ to HfO₂, which should shift nothing, yet its vacuum step lies 0.26 ± 0.05 V from that of the stack with no layer, for an unknown cause. So the zero of these shifts is unsure by about that much, and those from the blank were mostly more negative than the measured ones.", "threshold_shift_of_all_cells_V": {"mean": -0.446, "standard_error": 0.066, "cells": 127, "mean_from_the_stack_with_no_layer": -0.179}, "left_out_of_the_mean_because": "the gap was under 0.2 eV", "r2SCAN": {"vacuum_step_hafnia_less_silica_eV": -3.432, "slab_gap_eV": 0.05, "highest_filled_state_shares": {"O": 0.95, "Si": 0.05, "Hf": 0.0, "La": 0.0, "Mo": 0.0}, "lowest_empty_state_shares": {"O": 0.37, "Si": 0.0, "Hf": 0.03, "La": 0.0, "Mo": 0.6}, "threshold_shift_V": 2.004, "largest_force_left_eV_per_angstrom": 0.076, "dopants": {"La": {"effective_coordination_number": 5.5, "oxygen_bond_angstrom": 2.442, "share_of_its_oxygens_on_Si": 0.38, "share_of_its_oxygens_on_Hf": 0.44}, "Mo": {"effective_coordination_number": 4.56, "oxygen_bond_angstrom": 1.833, "share_of_its_oxygens_on_Si": 0.16, "share_of_its_oxygens_on_Hf": 0.53}}, "Si_O_Si_bridges": 44, "oxygens_on_one_Si": 8, "O_O_bonds": 0}, "structure_from_the_learned_potentials": {"cell_angstrom": [10.5, 10.5, 30.0], "elements": "O Si Si Si O O O Si O O O Si Si O Si O Si Si Si O Si O O Si O O O Si Si O O O O O Si O O Si O O Si O O O O Si O O Si O O O O Si O Si O O O Si Si O O Si O O O O O O O O O O O O O O O Hf O O O Hf O O O Hf O O Hf O Hf O O O O Hf O O O Hf O O Hf O O Hf Hf Hf O O O Hf O Hf O O O O O Hf Hf Hf Hf O O O Hf Hf O O Hf O O O Hf Hf Hf O Hf O O O O O La La Mo O O O O O Mo O O O O O O La O Mo O O La O O Mo", "tags": "00111100000110111001000110100110001110100111110011010100111110001101111012212111111212121221211121122221122121122121221212122111122212221121222111111111111111111111111111", "positions_angstrom": [[3.377, 3.662, 5.833], [4.443, 4.417, 6.816], [6.948, 6.31, 9.023], [6.232, 1.726, 10.876], [7.588, 6.855, 12.652], [3.14, 4.04, 13.323], [4.053, 10.207, 8.281], [3.452, 9.07, 7.278], [10.32, 10.194, 5.646], [0.429, 7.787, 6.929], [9.6, 4.135, 7.144], [3.385, 7.797, 11.853], [4.84, 9.869, 9.757], [0.727, 4.237, 5.189], [3.275, 2.746, 14.371], [4.981, 0.644, 10.836], [0.575, 8.599, 11.042], [1.226, 7.245, 8.278], [0.24, 4.218, 8.263], [4.133, 1.446, 14.078], [5.361, 7.169, 6.761], [0.87, 9.965, 8.101], [9.397, 2.346, 5.155], [8.4, 7.601, 11.466], [9.995, 4.064, 9.674], [4.699, 8.564, 6.374], [7.648, 1.031, 10.633], [9.644, 3.925, 5.557], [10.428, 0.563, 8.776], [1.934, 8.494, 11.966], [8.944, 10.226, 8.86], [4.219, 6.012, 6.694], [7.773, 5.666, 7.788], [6.551, 6.678, 5.769], [0.076, 3.028, 10.764], [5.969, 2.724, 9.644], [10.408, 2.544, 16.778], [0.819, 9.331, 6.601], [8.754, 9.176, 20.72], [2.749, 7.837, 8.116], [1.814, 3.294, 6.035], [8.036, 6.862, 10.06], [0.16, 10.061, 10.658], [0.443, 1.766, 9.836], [3.755, 3.609, 15.669], [2.814, 4.5, 11.758], [6.019, 4.172, 6.424], [0.948, 5.666, 8.374], [7.808, 10.074, 9.961], [6.379, 9.679, 9.279], [9.992, 1.498, 7.523], [9.956, 7.673, 11.865], [1.41, 1.772, 5.625], [5.014, 4.005, 9.665], [2.364, 9.515, 6.15], [7.235, 5.285, 6.279], [3.048, 6.128, 11.708], [1.401, 3.79, 11.41], [0.769, 7.696, 9.724], [8.101, 2.932, 12.834], [7.604, 5.902, 13.936], [4.112, 3.984, 8.341], [5.928, 7.349, 8.289], [10.37, 1.303, 5.941], [5.963, 5.298, 9.826], [9.425, 2.889, 11.902], [1.483, 3.366, 7.633], [7.892, 9.106, 11.266], [4.211, 8.601, 10.644], [6.989, 2.215, 16.196], [3.996, 3.844, 10.899], [8.346, 4.826, 5.162], [1.635, 1.44, 21.139], [3.366, 5.315, 23.027], [10.364, 0.064, 23.024], [5.35, 8.604, 16.984], [6.864, 7.842, 22.837], [8.715, 6.454, 15.044], [3.222, 4.288, 19.08], [3.422, 8.185, 20.743], [5.259, 3.922, 20.357], [0.719, 5.225, 15.182], [1.742, 9.333, 20.998], [10.365, 3.841, 24.413], [7.168, 9.05, 18.821], [8.613, 2.547, 24.784], [4.759, 0.664, 16.94], [1.615, 1.178, 23.307], [3.296, 1.559, 19.136], [5.114, 7.8, 24.792], [3.366, 3.84, 24.41], [0.204, 7.919, 16.252], [5.116, 1.177, 23.307], [2.992, 7.985, 15.906], [5.047, 6.72, 21.107], [8.401, 6.547, 21.204], [3.363, 2.589, 22.823], [4.831, 5.612, 19.298], [5.088, 1.581, 21.256], [1.619, 4.988, 24.844], [3.365, 0.062, 23.021], [8.615, 6.433, 23.324], [1.614, 2.547, 24.778], [9.027, 5.671, 17.512], [1.49, 5.379, 19.569], [8.615, 10.244, 24.841], [10.366, 5.317, 23.031], [6.937, 7.982, 20.644], [10.364, 9.097, 24.419], [1.944, 8.046, 17.541], [8.665, 4.034, 21.153], [5.115, 2.546, 24.779], [10.357, 2.592, 22.826], [10.41, 2.652, 20.725], [5.115, 4.986, 24.842], [0.02, 8.145, 20.714], [10.356, 7.844, 22.838], [8.612, 7.801, 24.799], [10.365, 1.136, 19.296], [6.864, 2.59, 22.824], [6.216, 6.069, 14.768], [8.614, 1.18, 23.309], [8.484, 0.161, 19.263], [5.117, 6.429, 23.32], [6.866, 3.839, 24.412], [5.187, 9.171, 20.469], [6.924, 6.407, 19.276], [8.556, 1.451, 21.054], [5.248, 9.943, 18.432], [3.365, 9.096, 24.416], [6.867, 5.316, 23.029], [1.616, 10.242, 24.838], [1.722, 0.22, 19.398], [5.114, 10.242, 24.839], [1.612, 7.801, 24.791], [8.617, 4.988, 24.845], [6.768, 2.568, 20.7], [3.39, 2.805, 20.683], [6.865, 9.095, 24.418], [1.588, 3.906, 20.971], [1.615, 6.43, 23.321], [6.866, 0.062, 23.024], [3.363, 7.84, 22.836], [1.664, 6.719, 21.166], [0.523, 8.973, 18.859], [6.682, 1.155, 19.162], [3.886, 6.017, 14.94], [4.96, 2.827, 17.429], [7.958, 0.91, 15.583], [4.149, 7.897, 13.29], [5.213, 5.499, 17.364], [9.985, 0.338, 15.153], [7.497, 3.922, 18.989], [10.165, 6.489, 19.613], [0.714, 1.308, 15.955], [8.54, 0.278, 17.211], [1.633, 0.257, 17.103], [6.616, 2.616, 12.205], [1.748, 2.137, 14.685], [6.91, 10.14, 15.027], [1.289, 6.1, 17.58], [7.004, 7.085, 16.926], [7.972, 4.39, 13.537], [10.258, 6.197, 16.213], [3.214, 9.33, 18.786], [10.26, 4.096, 19.252], [4.426, 9.804, 14.936], [3.156, 6.882, 19.132], [8.375, 1.84, 14.006], [8.64, 5.153, 19.707]]}, "structure_after_r2SCAN": {"cell_angstrom": [10.5, 10.5, 30.0], "elements": "O Si Si Si O O O Si O O O Si Si O Si O Si Si Si O Si O O Si O O O Si Si O O O O O Si O O Si O O Si O O O O Si O O Si O O O O Si O Si O O O Si Si O O Si O O O O O O O O O O O O O O O Hf O O O Hf O O O Hf O O Hf O Hf O O O O Hf O O O Hf O O Hf O O Hf Hf Hf O O O Hf O Hf O O O O O Hf Hf Hf Hf O O O Hf Hf O O Hf O O O Hf Hf Hf O Hf O O O O O La La Mo O O O O O Mo O O O O O O La O Mo O O La O O Mo", "tags": "00111100000110111001000110100110001110100111110011010100111110001101111012212111111212121221211121122221122121122121221212122111122212221121222111111111111111111111111111", "positions_angstrom": [[3.377, 3.662, 5.833], [4.443, 4.417, 6.816], [6.958, 6.322, 9.008], [6.219, 1.747, 10.845], [7.505, 6.917, 12.561], [3.041, 4.118, 13.259], [4.053, 10.207, 8.281], [3.452, 9.07, 7.278], [10.32, 10.194, 5.646], [0.429, 7.787, 6.929], [9.6, 4.135, 7.144], [3.346, 7.858, 11.784], [4.84, 9.897, 9.727], [0.727, 4.237, 5.189], [3.133, 2.815, 14.281], [4.98, 0.655, 10.827], [0.547, 8.633, 11.01], [1.226, 7.245, 8.278], [0.24, 4.218, 8.263], [4.049, 1.565, 13.967], [5.361, 7.169, 6.761], [0.87, 9.965, 8.101], [9.397, 2.346, 5.155], [8.377, 7.663, 11.414], [9.945, 4.08, 9.649], [4.699, 8.564, 6.374], [7.645, 1.073, 10.61], [9.644, 3.925, 5.557], [10.428, 0.563, 8.776], [1.908, 8.568, 11.943], [8.939, 10.241, 8.844], [4.219, 6.012, 6.694], [7.773, 5.666, 7.788], [6.551, 6.678, 5.769], [0.05, 3.058, 10.725], [5.951, 2.739, 9.621], [10.164, 2.558, 16.53], [0.819, 9.331, 6.601], [8.61, 9.281, 20.57], [2.749, 7.837, 8.116], [1.814, 3.294, 6.035], [8.055, 6.918, 10.015], [0.139, 10.089, 10.613], [0.435, 1.785, 9.833], [3.544, 3.676, 15.603], [2.773, 4.562, 11.678], [6.019, 4.172, 6.424], [0.948, 5.666, 8.374], [7.797, 10.116, 9.93], [6.373, 9.713, 9.252], [9.992, 1.498, 7.523], [9.922, 7.735, 11.856], [1.41, 1.772, 5.625], [5.023, 4.038, 9.65], [2.364, 9.515, 6.15], [7.235, 5.285, 6.279], [2.996, 6.194, 11.696], [1.376, 3.845, 11.334], [0.775, 7.693, 9.733], [8.068, 2.996, 12.764], [7.486, 5.951, 13.821], [4.112, 3.984, 8.341], [5.928, 7.349, 8.289], [10.37, 1.303, 5.941], [5.992, 5.311, 9.841], [9.411, 2.946, 11.88], [1.483, 3.366, 7.633], [7.861, 9.166, 11.251], [4.197, 8.625, 10.597], [6.869, 2.231, 16.077], [4.004, 3.923, 10.894], [8.346, 4.826, 5.162], [1.492, 1.552, 20.97], [3.218, 5.437, 22.85], [10.216, 0.186, 22.847], [5.231, 8.702, 16.824], [6.716, 7.964, 22.66], [8.563, 6.548, 14.948], [3.07, 4.397, 18.944], [3.266, 8.3, 20.563], [5.114, 4.012, 20.166], [0.565, 5.308, 15.041], [1.597, 9.454, 20.839], [10.218, 3.963, 24.236], [7.02, 9.149, 18.682], [8.466, 2.669, 24.607], [4.595, 0.748, 16.796], [1.467, 1.299, 23.13], [3.154, 1.66, 18.975], [4.966, 7.921, 24.615], [3.218, 3.961, 24.233], [0.073, 8.005, 16.098], [4.969, 1.298, 23.13], [2.861, 8.076, 15.772], [4.895, 6.823, 20.942], [8.259, 6.655, 21.031], [3.216, 2.71, 22.646], [4.67, 5.715, 19.138], [4.949, 1.695, 21.084], [1.471, 5.109, 24.667], [3.217, 0.183, 22.844], [8.467, 6.555, 23.147], [1.466, 2.669, 24.6], [8.883, 5.779, 17.404], [1.336, 5.476, 19.405], [8.467, 10.366, 24.664], [10.218, 5.439, 22.854], [6.787, 8.091, 20.47], [10.216, 9.218, 24.242], [1.794, 8.141, 17.372], [8.532, 4.15, 20.978], [4.967, 2.668, 24.602], [10.21, 2.714, 22.649], [10.263, 2.767, 20.544], [4.968, 5.108, 24.665], [-0.126, 8.261, 20.54], [10.208, 7.965, 22.661], [8.464, 7.922, 24.622], [10.219, 1.243, 19.14], [6.716, 2.712, 22.647], [6.086, 6.082, 14.633], [8.466, 1.302, 23.132], [8.338, 0.258, 19.098], [4.969, 6.55, 23.143], [6.718, 3.961, 24.235], [5.038, 9.269, 20.318], [6.782, 6.5, 19.122], [8.407, 1.56, 20.888], [5.099, 10.035, 18.26], [3.217, 9.217, 24.239], [6.719, 5.437, 22.852], [1.468, 10.364, 24.661], [1.579, 0.335, 19.219], [4.966, 10.364, 24.662], [1.464, 7.922, 24.614], [8.469, 5.11, 24.668], [6.633, 2.684, 20.512], [3.246, 2.91, 20.503], [6.717, 9.216, 24.241], [1.433, 4.012, 20.816], [1.467, 6.551, 23.144], [6.718, 0.184, 22.847], [3.215, 7.962, 22.658], [1.53, 6.835, 20.996], [0.382, 9.066, 18.707], [6.543, 1.266, 18.982], [3.722, 6.098, 14.766], [4.882, 2.92, 17.262], [7.873, 0.959, 15.452], [4.108, 7.972, 13.227], [5.066, 5.593, 17.221], [9.89, 0.276, 14.99], [7.352, 4.018, 18.832], [10.027, 6.592, 19.47], [0.551, 1.336, 15.764], [8.455, 0.302, 17.08], [1.483, 0.347, 16.963], [6.582, 2.648, 12.176], [1.615, 2.164, 14.515], [6.805, 10.214, 14.874], [1.152, 6.186, 17.426], [6.854, 7.142, 16.755], [7.92, 4.451, 13.469], [10.118, 6.286, 16.07], [3.073, 9.434, 18.626], [10.118, 4.201, 19.08], [4.329, 9.912, 14.762], [3.014, 6.992, 18.958], [8.368, 1.921, 13.952], [8.492, 5.273, 19.529]]}, "run_times": ["melt and quench of 2 cells with the learned potential PET-MAD, 64 runs (170 atoms): 2,538 to 6,444 s each on 4 vCPUs (AMD EPYC, Intel Xeon).", "r²SCAN relaxation, 128 runs (170 atoms): 143 to 1,009 s each on 16 vCPUs (AMD EPYC, Intel Xeon).", "HSE06 single point, 4 runs (170 atoms): 505 to 1,265 s each on 16 vCPUs (AMD EPYC, Intel Xeon)."]}